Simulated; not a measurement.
{"formula": "C7H13Cl3HgN2", "space_group": "Cc", "property": "spin–orbit splittings at the band edges", "method": {"name": "r²SCAN with spin–orbit coupling", "program": "dft", "known_error": "In our tests on 11 semiconductors with no atom heavier than tellurium, r²SCAN's split-off energies were typically 5% under the measured ones (in Carrier and Wei, arXiv:cond-mat/0403409), while its gaps are usually too narrow, and its spin splittings have had only one test against measurement (Sakano et al., arXiv:1205.3005)."}, "notes": ["The bands, and so the gap, were made self-consistent with spin–orbit coupling, with no atom moved.", "Coordinates of k are in the reciprocal axes of the conventional cell.", "The remaining notes are on the crystal's structure and ground state.", "The gap in r²SCAN+rVV10 is typically 20 to 30% too narrow, by our tests."], "structure": {"cell": {"a": 16.46, "b": 10.576, "c": 7.331, "beta": 108.63}, "sites": [["N", "4a", 0, 0.1348, 0], ["N", "4a", 0.1068, 0.2012, 0.9151], ["H", "4a", 0.0216, 0.3341, 0.9807], ["H", "4a", 0.0193, 0.0643, 0.4797], ["H", "4a", 0.0953, 0.2695, 0.5598], ["H", "4a", 0.1587, 0.0204, 0.8754], ["H", "4a", 0.1429, 0.3828, 0.8777], ["H", "4a", 0.1885, 0.174, 0.6381], ["H", "4a", 0.1858, 0.4632, 0.6055], ["H", "4a", 0.2108, 0.3576, 0.4442], ["H", "4a", 0.2293, 0.2746, 0.9609], ["H", "4a", 0.2797, 0.3698, 0.6853], ["H", "4a", 0.3663, 0.3651, 0.4052], ["H", "4a", 0.4157, 0.2786, 0.6205], ["H", "4a", 0.4161, 0.4473, 0.6253], ["Hg", "4a", 0.3849, 0.0729, -0.0088], ["C", "4a", 0.0402, 0.2376, 0.9682], ["C", "4a", 0.0414, 0.0295, 0.9631], ["C", "4a", 0.109, 0.0712, 0.9109], ["C", "4a", 0.1621, 0.2671, 0.6531], ["C", "4a", 0.1646, 0.2874, 0.8604], ["C", "4a", 0.2129, 0.3704, 0.5933], ["C", "4a", 0.419, 0.3641, 0.5407], ["Cl", "4a", 0.2878, 0.0886, 0.3131], ["Cl", "4a", 0.4026, 0.2972, 0.0384], ["Cl", "4a", 0.497, 0.0449, 0.7758]], "relaxed_in": "r²SCAN+rVV10", "starting_structure": "a measured one from the Crystallography Open Database"}, "values": {"r²SCAN_gap_without_the_coupling_eV": 3.63, "r²SCAN_gap_with_the_coupling_eV": 3.63, "valence_top_at": "near k = (0.5, 0, 0.08)", "conduction_bottom_at": "Γ", "valence_spin_splitting_meV": 16, "valence_spin_splitting_coefficient_α_eV_Å": 0.06, "conduction_spin_splitting_meV": 0, "conduction_spin_splitting_coefficient_α_eV_Å": "under 0.05"}, "ground_state": {"method": "r²SCAN+rVV10", "program": "dft", "energy_above_hull_meV_per_atom": 170, "magnetic_order": "none"}, "notes_on_the_results": {"notes": ["Without the coupling, neither edge is a threefold level that lies clear of the other bands, so no split-off energy is given.", "Spins at the valence edge: the band's two branches lie 16 meV apart. The edge lies 0.191 Å⁻¹ from the zone-boundary point k = (1, 0, 0), where time reversal makes them meet, and 11 meV higher than the band there. Near that point they part by 2αk, with a linear coefficient α of 0.06 eV Å roughly along [1 0 −1] and next to nothing across it. The spins keep mostly to one axis, along [0 1 0]. Their component along it makes up 98% of their squared length, with each direction of k weighted by its splitting squared. Rashba's pattern makes up 54% of the spins' squared length, with the same weights.", "Spins at the conduction edge: the band's two branches lie within 1 meV of each other. Near Γ they have no splitting that is linear in k, or one with a coefficient under 0.05 eV Å. The fit gives about 0.008, which is too small to be resolved here.", "The remaining notes are on the crystal's structure and ground state.", "Its volume ends 7% smaller than in the measured structure from which it began. The calculation leaves out thermal and zero-point expansion."]}, "run_times": {"this_property": ["r²SCAN single point, 2 runs (52 atoms): 13 s (24 k-points) and 22 s (60 k-points) on 16 vCPUs (AMD EPYC).", "r²SCAN single point with band energies, 3 runs (52 atoms, 24 k-points): from 20 s (bands at 17 k-points) to 40 s (bands at 68 k-points) on 16 vCPUs (AMD EPYC), summing to 83 s.", "r²SCAN+SOC single point with band energies (52 atoms, 24 k-points, with a search for the band edges over many further k-points): 2.4 min on 16 vCPUs (AMD EPYC).", "Together these used 70 vCPU-minutes."]}}